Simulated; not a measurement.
{"formula": "YPd5As", "space_group": "P4/mmm", "property": "surface energy and work function", "of": {"face": "(1 0 1)", "terminations": ["Pd, with Pd at 0.73 Å and Pd at 1.04 Å beneath it as cut", "Pd, with Pd at 0.30 Å and YAs at 1.03 Å beneath it as cut"]}, "method": {"name": "r²SCAN on a slab", "program": "dft", "known_error": "In our r²SCAN tests, work functions were 0.2 eV too low on average and up to 0.7 (37 faces of 16 crystals), and five elements' mean surface energies within 21% of measurement; compounds' are untested."}, "notes": ["The surface stress is rough: in our test on one face of a metal, it went from 0.8 to 1.9 N/m with the mesh and the thickness.", "The cut breaks 26.9 Pd–Pd (2.88 to 2.95 Å), 12.0 Y–Pd (2.88 to 2.91 Å) and 6.0 Pd–As (2.52 Å) bonds per nm², for the two new faces together.", "The slab's two sides differ, so its energy and stress are their means, and any pair of numbers is in the order of the terminations.", "The slab is bare and stoichiometric. A learned potential (PET-OMat) chose its cut and starting positions, from which r²SCAN relaxed it, with its middle held. A reconstruction may have been missed, and no other thickness was tried."], "values": {"mean_surface_energy_J_per_m2": 1.43, "work_function_eV": [4.27, 4.16], "mean_tensile_surface_stress_averaged_over_directions_N_per_m": 0.4, "outer_atoms_move_out_from_slab_middle_A": [{"Pd": -0.22}, {"Pd": -0.18}]}, "structure": {"cell": {"a": 4.08, "c": 7.109}, "sites": [["Y", "1a", 0, 0, 0], ["Pd", "1c", 0.5, 0.5, 0], ["Pd", "4i", 0, 0.5, 0.2924], ["As", "1d", 0.5, 0.5, 0.5]], "relaxed_in": "r²SCAN", "starting_structure": "a calculated one from the Alexandria database", "slab": {"atoms": 28, "thickness_A": 14.2, "surface_cell": {"a": 4.08, "b": 8.2, "gamma": 90.0}}}, "ground_state": {"method": "r²SCAN", "program": "dft", "energy_above_hull_meV_per_atom": 0, "magnetic_order": "none"}, "notes_on_the_results": {"notes": ["Another cut of this face gives 1.43 J/m²."]}, "run_times": {"this_property": ["The learned potential PET-OMat, first guess at the structure, which DFT may not use (7 atoms): 8 s on 4 vCPUs (AMD EPYC).", "The learned potential PET-OMat, screening and relaxations of candidate slabs, 3 runs (at most 112 atoms): from 30 s (1 face) to 3.2 min (13 faces) on 16 vCPUs, summing to 4.2 min.", "r²SCAN relaxation in a fixed cell, 5 runs (cell with vacuum): from 35 s (28 atoms, 49 k-points, 4 steps) to 1.7 min (28 atoms, 45 k-points, 4 steps) on 16 vCPUs (Intel Xeon), summing to 6.7 min.", "r²SCAN single point, 8 runs: from 40 s (28 atoms, 100 k-points, cell with vacuum) to 2.9 min (56 atoms, 56 k-points, cell with vacuum) on 16 vCPUs, summing to 12 min.", "r²SCAN single point, 2 runs (7 atoms): 58 s (1,792 k-points) and 86 s (1,862 k-points) on 4 vCPUs (Intel Xeon).", "Together these used 6.2 vCPU-hours.", "These runs were for 5 cuts of its faces together."]}}